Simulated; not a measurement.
{"formula": "CaMgAsBr", "space_group": "R-3m", "property": "effective masses", "method": {"name": "r²SCAN+rVV10 without spin–orbit coupling or phonons, as the bare bands' conductivity masses, averaged over each edge's carriers at 300 K", "program": "The DFT code and BoltzTraP2 26.3.1", "known_error": "In our tests against HSE06 with spin–orbit coupling, r²SCAN's mean masses were 8% off for the electrons of 12 semiconductors and 13% off for the holes of nine, which were mostly too light."}, "notes": ["A carrier's mass is the harmonic mean over directions.", "The distance to the next band is the least at one k-point, among the states within 0.1 eV of the edge.", "Spin–orbit coupling splits a degenerate valence top, and can make the holes' density-of-states mass lighter.", "Values are capped at 50 mₑ. A heavier mass is only rough, and the interpolation's noise can make it far too light.", "Coordinates of k are in the reciprocal axes of the conventional cell.", "The remaining notes are on the crystal's structure and ground state.", "The gap in r²SCAN+rVV10 is typically 20 to 30% too narrow, by our tests."], "values": {"electron_mass_mₑ": 0.45, "electron_masses_by_direction_mₑ": {"in the ab plane": 0.33, "along c": 1.9}, "electron_density_of_states_mass_mₑ": 1.4, "effective_density_of_conduction_states_at_300_K_per_cm3": 4.2e+19, "conduction_bottom_at": "zone-boundary point k = (0, 0.5, 1)", "distance_to_the_next_conduction_band_eV": 0.46, "hole_mass_mₑ": 1.2, "hole_masses_by_direction_mₑ": {"in the ab plane": 0.82, "along c": "over 50"}, "hole_density_of_states_mass_mₑ": 2.8, "effective_density_of_valence_states_at_300_K_per_cm3": 1.2e+20, "valence_top_at": "Γ", "distance_to_the_next_valence_band_eV": 0.0}, "structure": {"cell": {"a": 4.313, "c": 39.591}, "sites": [["Ca", "6c", 0, 0, 0.0902], ["Mg", "6c", 0, 0, 0.3094], ["As", "6c", 0, 0, 0.3782], ["Br", "6c", 0, 0, 0.2053]], "relaxed_in": "r²SCAN+rVV10", "starting_structure": "a calculated one from the Alexandria database"}, "ground_state": {"method": "r²SCAN+rVV10", "program": "dft", "energy_above_hull_meV_per_atom": 5, "magnetic_order": "none"}, "notes_on_the_results": {"notes": ["Holes, whose edge lies at Γ: 0.82 mₑ in the ab plane and 120 along c, with a harmonic mean of 1.23. Their density-of-states mass, with all bands and valleys, is 2.78 mₑ. Two bands meet at the edge, to within 5 meV."]}, "run_times": {"this_property": ["r²SCAN+rVV10 single point with band energies, 2 runs (8 atoms, 64 k-points): 12 s (bands at 42 k-points) and 12 s (bands at 43 k-points) on 4 vCPUs (Intel Xeon).", "r²SCAN+rVV10 single point with band energies, 4 runs (8 atoms, 64 k-points): from 5 s (bands at 163 k-points) to 21 s (bands at 320 k-points) on 16 vCPUs, summing to 52 s.", "BoltzTraP2, band interpolation and Boltzmann transport (8 atoms, 6 bands, 460 irreducible k-points): 21 s on 4 vCPUs (AMD EPYC).", "Together these used 17 vCPU-minutes."]}}